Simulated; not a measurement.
{"formula": "Ag2HgS2", "space_group": "P2_1/c", "property": "electronic permittivity and Born charges", "method": {"name": "HSE06 perturbation theory, with the ions held, on the structure from r²SCAN", "program": "dft", "known_error": "In our tests of HSE06 on 19 crystals without moments, the electronic permittivity was typically 2% from the measured one, and at worst 35% too low."}, "notes": ["The structure's stability wasn't tested in HSE06.", "The values leave out spin–orbit coupling.", "The remaining notes are on the crystal's structure and ground state.", "A real form can lie above another if it is made at high pressure or temperature. DFT can also misrank two forms, as r²SCAN puts rutile above anatase, and hcp Co above bcc.", "r²SCAN puts Cu's and Ag's filled d levels too high, so such a compound's gap is typically 0.6 to 1.1 eV too narrow, and can close."], "caution": "Some of these results are doubtful; see the notes after them.", "values": {"electronic_permittivity": null, "refractive_index": null, "principal_refractive_indices": null, "birefringence": null, "reflectance_below_the_gap": null, "electronic_polarisability_Å3_per_formula_unit": null, "electronic_permittivity_tensor": null, "born_charges_e": null}, "structure": {"cell": {"a": 4.127, "b": 7.927, "c": 6.726, "beta": 109.39}, "sites": [["Ag", "4e", 0.3813, 0.1489, 0.5959], ["Hg", "2a", 0, 0, 0], ["S", "4e", 0.1903, 0.6264, 0.2353]], "relaxed_in": "r²SCAN", "starting_structure": "a measured one from the Crystallography Open Database"}, "ground_state": {"method": "r²SCAN", "program": "dft", "energy_above_hull_meV_per_atom": 12, "magnetic_order": "none"}, "notes_on_the_results": {"notes": ["The numbers that follow are only as calculated, and are too unsure to count as results. The response to a field didn't converge with the k-points of our usual mesh, and no finer one was run.", "Electronic permittivity ε∞, with the ions held: 7.54 along b, and from 7.51 to 8.38 in the plane of a and c, with a mean of 7.81. Well below the gap and above the vibrations, the mean gives a refractive index of 2.795, and the birefringence is 0.155.", "Born charges in e, as means over directions: Ag +1.14 (principal values +0.77, +1.24 and +1.41), Hg +1.93 (principal values +1.53, +1.58 and +2.67), S −2.10 (principal values −2.43, −2.05 and −1.82).", "Where the gap without exact exchange is narrow or closed, as it is here, HSE06's electronic permittivity can be far off.", "The remaining notes are on the crystal's structure and ground state.", "The crystal lies 12 meV per atom above another structure of this formula, one from Alexandria in space group C2/m."]}, "run_times": {"this_property": ["HSE06 single point (10 atoms, 48 k-points): 58 s on 16 vCPUs (Intel Xeon).", "HSE06 DFPT permittivity and Born charges with their ground state (10 atoms, 48 k-points): 30 min on 16 vCPUs (Intel Xeon).", "Together these used 8.1 vCPU-hours."]}}